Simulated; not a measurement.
{"formula": "KYF4", "space_group": "P3_1", "property": "spin–orbit splittings at the band edges", "method": {"name": "r²SCAN with spin–orbit coupling", "program": "dft", "known_error": "In our tests on 11 semiconductors with no atom heavier than tellurium, r²SCAN's split-off energies were typically 5% under the measured ones (in Carrier and Wei, arXiv:cond-mat/0403409), while its gaps are usually too narrow, and its spin splittings have had only one test against measurement (Sakano et al., arXiv:1205.3005)."}, "notes": ["The bands, and so the gap, were made self-consistent with spin–orbit coupling, with no atom moved.", "The remaining notes are on the crystal's structure and ground state.", "The gap of a halide in r²SCAN is typically 25 to 35% too narrow, by our tests."], "caution": "The crystal's structure or ground state is in some doubt; see the notes after the results.", "values": {"r²SCAN_gap_without_the_coupling_eV": 7.78, "r²SCAN_gap_with_the_coupling_eV": 7.77, "valence_top_at": "A", "conduction_bottom_at": "Γ", "valence_spin_splitting_meV": 0, "valence_spin_splitting_coefficient_α_eV_Å": "under 0.05", "conduction_spin_splitting_meV": 0, "conduction_spin_splitting_coefficient_α_eV_Å": "under 0.05"}, "structure": {"cell": {"a": 8.137, "c": 10.139}, "sites": [["K", "3a", -0.0011, 0.1665, 0], ["K", "3a", 0.5002, 0.1535, 0.9708], ["Y", "3a", 0.1534, 0.4966, 0.6439], ["Y", "3a", 0.3404, 0.3083, 0.3141], ["F", "3a", 0.0086, 0.6164, 0.7617], ["F", "3a", 0.0465, 0.1849, 0.2573], ["F", "3a", 0.0824, 0.7341, 0.1896], ["F", "3a", 0.136, 0.6428, 0.4587], ["F", "3a", 0.2165, 0.6179, 0.9741], ["F", "3a", 0.2279, 0.0172, 0.4113], ["F", "3a", 0.4595, 0.1396, 0.2243], ["F", "3a", 0.5301, 0.1594, 0.7165]], "relaxed_in": "r²SCAN", "starting_structure": "a calculated one from the Materials Cloud three-dimensional crystals database, as copied in the data set Massive Atomic Diversity"}, "ground_state": {"method": "r²SCAN", "program": "dft", "energy_above_hull_meV_per_atom": 14, "magnetic_order": "none"}, "notes_on_the_results": {"notes": ["Without the coupling, neither edge is a threefold level that lies clear of the other bands, so no split-off energy is given.", "Spins at the valence edge: the band's two branches lie within 1 meV of each other. Near A they have no splitting that is linear in k, or one with a coefficient under 0.05 eV Å.", "Spins at the conduction edge: the band's two branches lie within 1 meV of each other. Near Γ they have no splitting that is linear in k, or one with a coefficient under 0.05 eV Å.", "The remaining notes are on the crystal's structure and ground state.", "The crystal lies 14 meV per atom above another structure of this formula, one built by analogy with a form of KGdF₄, in space group Pnma."]}, "run_times": {"this_property": ["r²SCAN+SOC single point with band energies (36 atoms, 18 k-points, with a search for the band edges over many further k-points): 1.8 min on 16 vCPUs (AMD EPYC)."]}}